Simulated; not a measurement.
{"formula": "Mg2MnSnO6", "space_group": "R3", "property": "spontaneous polarisation and its reversal", "method": {"name": "r²SCAN+U (U = 1.7 eV on Mn), by the Berry phase along a path from a relaxed non-polar structure, at 0 K", "program": "The DFT code, with our own scripts for that structure, the path, the branch and the barrier", "known_error": "In our tests on 22 ferroelectric phases, the polarisation at 0 K was typically 28% from the one measured at finite temperature and usually too high, by half or more in all five with barriers under 5 meV per atom. At worst it was 6.6 times the measured one in SrBi₂Ta₂O₉ and 3.5 times in Sn₂P₂S₆, or 1.9 and 2.3 times other published values, which we took up only after seeing those misses. No measurement tests the barrier or the field."}, "notes": ["The polarisation is the change from the reference, a non-polar structure halfway to the reversed crystal, on the one branch that the Berry phase follows over 10 points of a path from there to the crystal, which are interpolated and not relaxed. It is the charge that this route carries, and one that moves other atoms, or turns whole molecules, can give another size or the opposite sign.", "The reference was relaxed with its symmetry held, and is given with its own axes, origin and order of sites.", "The shifts of the crystal's sites run from the reference to the crystal, and are measured from the mean of the O atoms.", "The ideal field comes from the path's steepest slope of the energy against the polarisation, with the whole crystal turning over at once. Real crystals switch at far lower fields, by moving the walls between domains, if they don't break down first.", "Of four far references that were found, DFT was given only the two that a learned potential, PET-OMat, chose after relaxing each itself. No value here is the potential's.", "References were sought only in the crystal's primitive cell. An antipolar order that needs a larger cell wasn't tried, and could lie far lower, even below the crystal.", "Where a cation has a lone pair, as Pb, Bi and Sn can, r²SCAN can greatly overstate the polar distortion, as it did in PbTiO₃ and Sn₂P₂S₆.", "The values leave out spin–orbit coupling.", "The remaining notes are on the crystal's structure and ground state.", "In our tests on oxides, the gap in r²SCAN with a U missed measured ones by 0.5 eV on average, and was about as often too wide as too narrow.", "r²SCAN+U can choose the wrong magnetic order, or give one to a crystal that really has none."], "caution": "Some of these results are doubtful; see the notes after them.", "values": {"spontaneous_polarisation_μC_per_cm2": 70.9, "switching_barrier_upper_bound_meV_per_atom": 89.8, "polar_well_depth_upper_bound_meV_per_atom": 38.8, "ideal_switching_field_upper_bound_MV_per_cm": 58.6, "its_components_along_the_axes_μC_per_cm2": {"c": 70.9}, "quanta_between_branches_μC_per_cm2": {"c": 212}, "shifts_along_the_polarisation_Å": {"Mg1": 0.14, "Mg2": 1.41, "Mn": 0.16, "Sn": 0.24, "O1": 0.1, "O2": -0.1}, "reference_band_gap_eV": 2.29, "reference_energy_above_the_crystal_meV_per_atom": 38.8, "reference_structure": {"space_group": "R-3", "cell": {"a": 5.087, "c": 14.195}, "sites": [["Mg", "6c", 0, 0, 0.2984], ["Mn", "3a", 0, 0, 0], ["Sn", "3b", 0, 0, 0.5], ["O", "18f", 0.0032, 0.3774, 0.2599]]}}, "structure": {"cell": {"a": 5.111, "c": 13.644}, "sites": [["Mg", "3a", 0, 0, 0], ["Mg", "3a", 0, 0, 0.4959], ["Mn", "3a", 0, 0, 0.7028], ["Sn", "3a", 0, 0, 0.2087], ["O", "9b", 0.0383, 0.3402, 0.7721], ["O", "9b", 0.0465, 0.6753, 0.2769]], "relaxed_in": "r²SCAN+U (U = 1.7 eV on Mn)", "starting_structure": "a calculated one from the Alexandria database"}, "ground_state": {"method": "r²SCAN+U", "program": "dft", "energy_above_hull_meV_per_atom": 63, "magnetic_order": "ferromagnetic"}, "notes_on_the_results": {"notes": ["The path has a hump, 47% of the way from the crystal to the reference. It may be far smaller or absent on a better path, and another route could be easier. Without the hump, the barrier would be the reference's own height.", "The path has a gap at every point that was calculated.", "Another reference, in space group R32, lies 312 meV per atom above the crystal. Its unrelaxed path's barrier is 312 meV per atom. By that route the polarisation would be 142 μC/cm² along −c, since other atoms end in other places, and so more or less charge is carried across the crystal.", "The search went on to far references, which take a large shear, or a shift of over 1.2 Å for some atom or 0.56 Å as a root mean square. Their paths' values are printed only for comparison, since a real crystal may well not switch by so long a route.", "A far one, in space group R32, lies 331 meV per atom above the crystal. Its unrelaxed path's barrier is 456 meV per atom, and it carries 70.9 μC/cm².", "A far one, in space group P-1, lies 330 meV per atom above the crystal. It gives no polarisation, since it came out with no gap, or one under 0.15 eV, which in a magnet may be a failing of the calculation."]}, "run_times": {"this_property": ["r²SCAN+U relaxation, 3 runs (10 atoms, spin-polarised): from 9 s (98 k-points, 8 steps) to 36 s (108 k-points, 16 steps) on 16 vCPUs (AMD EPYC), summing to 75 s.", "r²SCAN+U relaxation, 3 runs (10 atoms, 108 k-points, spin-polarised): from 13 s (2 steps) to 27 s (10 steps) on 4 vCPUs (AMD EPYC), summing to 62 s.", "r²SCAN+U single point, 2 runs (10 atoms, spin-polarised): 8 s (432 k-points) and 36 s (900 k-points) on 16 vCPUs (AMD EPYC).", "r²SCAN+U single point, 2 runs (10 atoms, spin-polarised): 18 s (7×7×7 k-mesh) and 29 s (432 k-points) on 4 vCPUs (Intel Xeon).", "r²SCAN+U single point with band energies, 4 runs (10 atoms, spin-polarised): from 9 s (432 k-points, bands at 22 k-points) to 12 s (432 k-points, bands at 91 k-points) on 16 vCPUs (AMD EPYC), summing to 41 s.", "r²SCAN+U single point with band energies, 2 runs (10 atoms, spin-polarised): 24 s (432 k-points, bands at 12 k-points) and 25 s (7×7×7 k-mesh, bands at 19 k-points) on 4 vCPUs.", "r²SCAN+U single point with Berry-phase polarisation, 26 runs (10 atoms, 7×7×7 k-mesh, spin-polarised): 21 to 39 s each on 4 vCPUs, summing to 13 min.", "The learned potential PET-OMat, screening of polarisation-switching paths (10 atoms, 4 paths): 23 s on 4 vCPUs (AMD EPYC).", "Together these used 1.8 vCPU-hours."]}}